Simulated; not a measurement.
{"formula": "MnSc3O7", "space_group": "P2_1", "property": "band gap and magnetic moments under pressure", "method": {"name": "r²SCAN+U (U = 1.7 eV on Mn), from cells of slightly less and more volume with the shape and atoms relaxed, at 0 K", "program": "dft", "known_error": "In our tests of r²SCAN on nine mostly stiff crystals without moments, the gap's dE/d ln V was on average 1.0 eV from the measured one and its dE/dP 7 meV per GPa, though a soft crystal's error per GPa can be many times that, and those tests say nothing of a magnet's slopes."}, "notes": ["The remaining notes are on the crystal's structure and ground state.", "In our tests on oxides, the gap in r²SCAN with a U missed measured ones by 0.5 eV on average, and was about as often too wide as too narrow.", "r²SCAN+U can choose the wrong magnetic order, or give one to a crystal that really has none."], "caution": "Some of these results are doubtful; see the notes after them.", "structure": {"cell": {"a": 5.952, "b": 6.881, "c": 6.101, "beta": 110.21}, "sites": [["Mn", "2a", 0.0017, 0, 0.4949], ["Sc", "2a", 0.0029, 0.2623, 0.9621], ["Sc", "2a", 0.4576, 0.7422, 0.5143], ["Sc", "2a", 0.4694, 0.0131, 0.9521], ["O", "2a", 0.0751, 0.7507, 0.4231], ["O", "2a", 0.0813, 0.9719, 0.8251], ["O", "2a", 0.0973, 0.542, 0.8365], ["O", "2a", 0.3127, 0.4504, 0.5408], ["O", "2a", 0.3323, 0.0326, 0.5782], ["O", "2a", 0.3745, 0.2487, 0.1307], ["O", "2a", 0.3832, 0.7866, 0.1568]], "relaxed_in": "r²SCAN+U (U = 1.7 eV on Mn)", "starting_structure": "a calculated one from the Alexandria database"}, "values": {"gap_slope_with_pressure_meV_per_GPa": null, "gap_slope_with_log_volume_eV": null, "least_direct_gap_slope_with_log_volume_eV": null, "log_moment_slope_with_log_volume": 0.41, "hydrostatic_bulk_modulus_GPa": 183}, "ground_state": {"method": "r²SCAN+U", "program": "dft", "energy_above_hull_meV_per_atom": 97, "band_gap_eV": 0.65, "magnetic_order": "antiferromagnetic"}, "notes_on_the_results": {"notes": ["With 2% less and more volume (steps of 0.02 in ln V), and the shape and atoms relaxed, in the same magnetic order, the pressure changes by +3.89 and −3.44 GPa, which is a bulk modulus of 183 GPa. Each 1% of volume changes a by 0.36%, b by 0.28% and c by 0.30%, and the angles too.", "The r²SCAN+U gap changes by +30 meV when squeezed and by −22 meV when stretched. Those make no single slope. The squeezed side alone gives a dE/d ln V of −1.52 eV and the stretched side −1.11, and neither counts as a result.", "The least direct gap changes by +27 meV when squeezed and by −18 meV when stretched. Those make no single slope. The squeezed side alone gives a dE/d ln V of −1.35 eV and the stretched side −0.91, and neither counts as a result.", "The integral of the spin density's size, which is 0.39 μB per atom, changes by −0.82% when squeezed and by +0.83% when stretched, so d ln m/d ln V is 0.41.", "The remaining notes are on the crystal's structure and ground state.", "The crystal's relaxation began in space group C222_1 with 22 atoms in the primitive cell, and didn't keep that symmetry.", "Against the structure on which the magnetic orders were first compared, the lowest one's relaxation strains the crystal by up to 1.8% and shifts atoms by up to 0.26 Å."]}, "run_times": {"this_property": ["r²SCAN+U relaxation in a fixed cell, 9 runs (44 atoms, 90 k-points, spin-polarised): from 93 s (4 steps) to 2.8 min (7 steps) on 16 vCPUs (AMD EPYC), summing to 19 min.", "r²SCAN+U single point with band energies, 3 runs (44 atoms, 90 k-points, bands at 38 k-points, spin-polarised): 65 to 68 s each on 16 vCPUs (AMD EPYC), summing to 3.3 min.", "Together these used 6.0 vCPU-hours."]}}